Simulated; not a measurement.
{"material": "amorphous Hf₀.₆Sn₀.₄O₂ on GaN", "family": "amorphous insulators on GaN and silicon carbide", "design": {"channel": "GaN", "host": "Hf", "guest": "Sn", "share": 0.4, "nitrogen": 0}, "what": "one periodic stack of amorphous Hf₀.₆Sn₀.₄O₂ and GaN(0001), with two interfaces", "formula": "Ga120Hf21Sn14H18N120O79", "method": "Quenched from the melt with the learned potential PET-MAD, and partly relaxed in r²SCAN with the channel's inner planes held. The barriers use this stack's line-up, HSE06 edges for the channel, and dielectric-dependent PBE0 edges for the vibrating glass. The channel is two mirrored halves, whose backs are capped with hydrogen and face each other across a gap.", "check_against_measurements": {"summary": "Barriers for holes were compared with 18 photoemission values from three groups, mostly of simple oxides on GaN. A change of insulator within one group's values was 0.63 eV off, against 1.03 eV for predicting no change, but among the metal oxides alone it was hardly better than predicting no change. Barriers for electrons failed the same check (1.6 eV off, no better than no change), and oxynitrides, the interface's own dipole and the other properties are unchecked.", "properties": {"barrier for holes": {"bar": "missed, with an error in a change of 0.63 eV, where 0.5 was allowed and predicting no change gives 1.03", "least_change_taken_as_resolved": "0.65 eV"}}, "failed": {"barrier for electrons": "an error in a change of 1.63 eV, against a bar of 0.50 and 1.60 for predicting no change"}}, "known_limit": "Against 12 measured cases on GaN and SiC, ten of this method's conduction edges were within about 0.8 eV, as often high as low. MgO's was about 3 eV too low, and that of an oxide of Al and Ti 1.5 eV too high. So a change in the barrier for electrons between insulators was no better than predicting none.", "caveats": ["By our own rule, a cell is partly crystallised if its cations' strongest Bragg peak is over half a perfect crystal's. Glassy ones have 0.15 to 0.4 of it, and some lie between.", "The hybrid's gaps of these glasses can miss those of real films by about 2 eV either way. Silica's is 9.9 eV against a measured 8.9 (Afanas'ev and Stesmans, 2000), and MgO's barriers on GaN are 2.3 eV for holes and 0.1 for electrons, against a measured 1.2 and 2.8 (Supardan and colleagues, 2019)."], "against_photoemission": "This very pair wasn't compared. In the check's HfO₂ on GaN, the barrier for holes is 0.31 eV above the median of 2 series of measurements (whose values span 1.3 eV). This design may miss by another amount.", "quench_ps": 13.8, "partly_crystallised": false, "strongest_bragg_peak_of_the_cations": 0.296, "barriers_ev": {"electrons": -0.013, "holes": 1.461}, "r2scan_gap_at_one_k_point_ev": 1.852, "largest_force_left_ev_angstrom": 0.095, "structure_from_learned_potential": {"lattice_angstrom": [[9.567, 5.524, 0.0], [-9.567, 5.524, 0.0], [0.0, 0.0, 46.157]], "sites_fractional": [["Ga", 0.9952, 0.4959, 0.6085], ["Ga", 0.1628, 0.8322, 0.608], ["Ga", 0.9933, 0.9987, 0.6057], ["Ga", 0.1586, 0.3274, 0.6048], ["Ga", 0.3315, 0.6688, 0.6061], ["Ga", 0.3307, 0.1633, 0.6074], ["Ga", 0.4934, 0.4957, 0.6067], ["Ga", 0.6621, 0.8356, 0.6098], ["Ga", 0.4951, 0.9977, 0.6094], ["Ga", 0.6598, 0.3286, 0.6077], ["Ga", 0.8295, 0.6595, 0.6082], ["Ga", 0.8306, 0.1662, 0.6101], ["N", 0.1622, 0.6656, 0.5943], ["N", 0.3295, 0.9963, 0.5936], ["N", 0.1635, 0.1609, 0.5933], ["N", 0.3289, 0.4993, 0.5928], ["N", 0.4989, 0.8345, 0.5937], ["N", 0.4961, 0.3309, 0.5931], ["N", 0.6638, 0.6668, 0.5961], ["N", 0.8271, 0.9987, 0.5937], ["N", 0.6617, 0.1634, 0.595], ["N", 0.8271, 0.4951, 0.5938], ["N", 0.9937, 0.8293, 0.5941], ["N", 0.9924, 0.3302, 0.5931], ["Ga", 0.1657, 0.6664, 0.5519], ["Ga", 0.3334, 0.9994, 0.5518], ["Ga", 0.1668, 0.1657, 0.5511], ["Ga", 0.333, 0.5002, 0.5511], ["Ga", 0.5005, 0.8342, 0.5518], ["Ga", 0.4999, 0.3329, 0.5513], ["Ga", 0.6668, 0.6675, 0.5525], ["Ga", 0.8318, 0.0003, 0.5518], ["Ga", 0.6661, 0.1659, 0.5525], ["Ga", 0.8326, 0.4992, 0.5518], ["Ga", 0.9994, 0.8326, 0.5517], ["Ga", 0.9979, 0.3327, 0.5515], ["N", 0.0, 0.5, 0.5377], ["N", 0.1667, 0.8333, 0.5377], ["N", 0.0, 0.0, 0.5377], ["N", 0.1667, 0.3333, 0.5377], ["N", 0.3333, 0.6667, 0.5377], ["N", 0.3333, 0.1667, 0.5377], ["N", 0.5, 0.5, 0.5377], ["N", 0.6667, 0.8333, 0.5377], ["N", 0.5, 0.0, 0.5377], ["N", 0.6667, 0.3333, 0.5377], ["N", 0.8333, 0.6667, 0.5377], ["N", 0.8333, 0.1667, 0.5377], ["Ga", 0.0, 0.5, 0.4953], ["Ga", 0.1667, 0.8333, 0.4953], ["Ga", 0.0, 0.0, 0.4953], ["Ga", 0.1667, 0.3333, 0.4953], ["Ga", 0.3333, 0.6667, 0.4953], ["Ga", 0.3333, 0.1667, 0.4953], ["Ga", 0.5, 0.5, 0.4953], ["Ga", 0.6667, 0.8333, 0.4953], ["Ga", 0.5, 0.0, 0.4953], ["Ga", 0.6667, 0.3333, 0.4953], ["Ga", 0.8333, 0.6667, 0.4953], ["Ga", 0.8333, 0.1667, 0.4953], ["N", 0.1667, 0.6667, 0.4815], ["N", 0.3333, 1.0, 0.4815], ["N", 0.1667, 0.1667, 0.4815], ["N", 0.3333, 0.5, 0.4815], ["N", 0.5, 0.8333, 0.4815], ["N", 0.5, 0.3333, 0.4815], ["N", 0.6667, 0.6667, 0.4815], ["N", 0.8333, 1.0, 0.4815], ["N", 0.6667, 0.1667, 0.4815], ["N", 0.8333, 0.5, 0.4815], ["N", 0.0, 0.8333, 0.4815], ["N", 1.0, 0.3333, 0.4815], ["Ga", 0.1667, 0.6667, 0.4391], ["Ga", 0.3333, 1.0, 0.4391], ["Ga", 0.1667, 0.1667, 0.4391], ["Ga", 0.3333, 0.5, 0.4391], ["Ga", 0.5, 0.8333, 0.4391], ["Ga", 0.5, 0.3333, 0.4391], ["Ga", 0.6667, 0.6667, 0.4391], ["Ga", 0.8333, 1.0, 0.4391], ["Ga", 0.6667, 0.1667, 0.4391], ["Ga", 0.8333, 0.5, 0.4391], ["Ga", 0.0, 0.8333, 0.4391], ["Ga", 1.0, 0.3333, 0.4391], ["N", 0.0, 0.5, 0.4252], ["N", 0.1667, 0.8333, 0.4252], ["N", 0.0, 0.0, 0.4252], ["N", 0.1667, 0.3333, 0.4252], ["N", 0.3333, 0.6667, 0.4252], ["N", 0.3333, 0.1667, 0.4252], ["N", 0.5, 0.5, 0.4252], ["N", 0.6667, 0.8333, 0.4252], ["N", 0.5, 0.0, 0.4252], ["N", 0.6667, 0.3333, 0.4252], ["N", 0.8333, 0.6667, 0.4252], ["N", 0.8333, 0.1667, 0.4252], ["Ga", 0.0, 0.5, 0.3828], ["Ga", 0.1667, 0.8333, 0.3828], ["Ga", 0.0, 0.0, 0.3828], ["Ga", 0.1667, 0.3333, 0.3828], ["Ga", 0.3333, 0.6667, 0.3828], ["Ga", 0.3333, 0.1667, 0.3828], ["Ga", 0.5, 0.5, 0.3828], ["Ga", 0.6667, 0.8333, 0.3828], ["Ga", 0.5, 0.0, 0.3828], ["Ga", 0.6667, 0.3333, 0.3828], ["Ga", 0.8333, 0.6667, 0.3828], ["Ga", 0.8333, 0.1667, 0.3828], ["N", 0.1667, 0.6667, 0.3689], ["N", 0.3333, 1.0, 0.3689], ["N", 0.1667, 0.1667, 0.3689], ["N", 0.3333, 0.5, 0.3689], ["N", 0.5, 0.8333, 0.3689], ["N", 0.5, 0.3333, 0.3689], ["N", 0.6667, 0.6667, 0.3689], ["N", 0.8333, 1.0, 0.3689], ["N", 0.6667, 0.1667, 0.3689], ["N", 0.8333, 0.5, 0.3689], ["N", 0.0, 0.8333, 0.3689], ["N", 1.0, 0.3333, 0.3689], ["H", 0.3333, 1.0, 0.3468], ["H", 0.1667, 0.1667, 0.3468], ["H", 0.3333, 0.5, 0.3468], ["H", 0.5, 0.8333, 0.3468], ["H", 0.6667, 0.6667, 0.3468], ["H", 0.6667, 0.1667, 0.3468], ["H", 0.8333, 0.5, 0.3468], ["H", 0.0, 0.8333, 0.3468], ["H", 1.0, 0.3333, 0.3468], ["Ga", 0.0007, 0.4978, 0.0008], ["Ga", 0.1706, 0.8328, 0.0005], ["Ga", 0.9987, 0.9972, 0.001], ["Ga", 0.1712, 0.3326, 0.0017], ["Ga", 0.3355, 0.6641, 0.0032], ["Ga", 0.3362, 0.1623, 0.0001], ["Ga", 0.5017, 0.4988, 0.9995], ["Ga", 0.6658, 0.8311, 0.9991], ["Ga", 0.5035, 0.0003, 0.9998], ["Ga", 0.6673, 0.3297, 0.9982], ["Ga", 0.8346, 0.659, 0.9975], ["Ga", 0.8363, 0.162, 0.9971], ["N", 0.1665, 0.6643, 0.0146], ["N", 0.3374, 0.9989, 0.0145], ["N", 0.1684, 0.1628, 0.0136], ["N", 0.3372, 0.4986, 0.0157], ["N", 0.502, 0.8338, 0.0144], ["N", 0.5029, 0.3312, 0.0136], ["N", 0.6711, 0.6662, 0.0124], ["N", 0.8324, 0.9968, 0.0139], ["N", 0.6714, 0.1658, 0.0128], ["N", 0.8321, 0.4946, 0.0134], ["N", 0.9989, 0.8289, 0.0134], ["N", 0.0008, 0.3296, 0.0135], ["Ga", 0.1662, 0.6665, 0.0565], ["Ga", 0.3342, 0.0001, 0.0563], ["Ga", 0.1671, 0.1659, 0.0562], ["Ga", 0.3343, 0.4997, 0.057], ["Ga", 0.5011, 0.8342, 0.0564], ["Ga", 0.5009, 0.3332, 0.0557], ["Ga", 0.6678, 0.6669, 0.0552], ["Ga", 0.8329, 1.0, 0.0558], ["Ga", 0.6679, 0.1671, 0.0553], ["Ga", 0.8325, 0.4993, 0.0557], ["Ga", 0.9993, 0.8321, 0.0557], ["Ga", 0.9994, 0.3322, 0.0558], ["N", 0.0, 0.5, 0.0701], ["N", 0.1667, 0.8333, 0.0701], ["N", 0.0, 0.0, 0.0701], ["N", 0.1667, 0.3333, 0.0701], ["N", 0.3333, 0.6667, 0.0701], ["N", 0.3333, 0.1667, 0.0701], ["N", 0.5, 0.5, 0.0701], ["N", 0.6667, 0.8333, 0.0701], ["N", 0.5, 0.0, 0.0701], ["N", 0.6667, 0.3333, 0.0701], ["N", 0.8333, 0.6667, 0.0701], ["N", 0.8333, 0.1667, 0.0701], ["Ga", 0.0, 0.5, 0.1125], ["Ga", 0.1667, 0.8333, 0.1125], ["Ga", 0.0, 0.0, 0.1125], ["Ga", 0.1667, 0.3333, 0.1125], ["Ga", 0.3333, 0.6667, 0.1125], ["Ga", 0.3333, 0.1667, 0.1125], ["Ga", 0.5, 0.5, 0.1125], ["Ga", 0.6667, 0.8333, 0.1125], ["Ga", 0.5, 0.0, 0.1125], ["Ga", 0.6667, 0.3333, 0.1125], ["Ga", 0.8333, 0.6667, 0.1125], ["Ga", 0.8333, 0.1667, 0.1125], ["N", 0.1667, 0.6667, 0.1264], ["N", 0.3333, 1.0, 0.1264], ["N", 0.1667, 0.1667, 0.1264], ["N", 0.3333, 0.5, 0.1264], ["N", 0.5, 0.8333, 0.1264], ["N", 0.5, 0.3333, 0.1264], ["N", 0.6667, 0.6667, 0.1264], ["N", 0.8333, 1.0, 0.1264], ["N", 0.6667, 0.1667, 0.1264], ["N", 0.8333, 0.5, 0.1264], ["N", 0.0, 0.8333, 0.1264], ["N", 1.0, 0.3333, 0.1264], ["Ga", 0.1667, 0.6667, 0.1688], ["Ga", 0.3333, 1.0, 0.1688], ["Ga", 0.1667, 0.1667, 0.1688], ["Ga", 0.3333, 0.5, 0.1688], ["Ga", 0.5, 0.8333, 0.1688], ["Ga", 0.5, 0.3333, 0.1688], ["Ga", 0.6667, 0.6667, 0.1688], ["Ga", 0.8333, 1.0, 0.1688], ["Ga", 0.6667, 0.1667, 0.1688], ["Ga", 0.8333, 0.5, 0.1688], ["Ga", 0.0, 0.8333, 0.1688], ["Ga", 1.0, 0.3333, 0.1688], ["N", 0.0, 0.5, 0.1827], ["N", 0.1667, 0.8333, 0.1827], ["N", 0.0, 0.0, 0.1827], ["N", 0.1667, 0.3333, 0.1827], ["N", 0.3333, 0.6667, 0.1827], ["N", 0.3333, 0.1667, 0.1827], ["N", 0.5, 0.5, 0.1827], ["N", 0.6667, 0.8333, 0.1827], ["N", 0.5, 0.0, 0.1827], ["N", 0.6667, 0.3333, 0.1827], ["N", 0.8333, 0.6667, 0.1827], ["N", 0.8333, 0.1667, 0.1827], ["Ga", 0.0, 0.5, 0.2251], ["Ga", 0.1667, 0.8333, 0.2251], ["Ga", 0.0, 0.0, 0.2251], ["Ga", 0.1667, 0.3333, 0.2251], ["Ga", 0.3333, 0.6667, 0.2251], ["Ga", 0.3333, 0.1667, 0.2251], ["Ga", 0.5, 0.5, 0.2251], ["Ga", 0.6667, 0.8333, 0.2251], ["Ga", 0.5, 0.0, 0.2251], ["Ga", 0.6667, 0.3333, 0.2251], ["Ga", 0.8333, 0.6667, 0.2251], ["Ga", 0.8333, 0.1667, 0.2251], ["N", 0.1667, 0.6667, 0.2389], ["N", 0.3333, 1.0, 0.2389], ["N", 0.1667, 0.1667, 0.2389], ["N", 0.3333, 0.5, 0.2389], ["N", 0.5, 0.8333, 0.2389], ["N", 0.5, 0.3333, 0.2389], ["N", 0.6667, 0.6667, 0.2389], ["N", 0.8333, 1.0, 0.2389], ["N", 0.6667, 0.1667, 0.2389], ["N", 0.8333, 0.5, 0.2389], ["N", 0.0, 0.8333, 0.2389], ["N", 1.0, 0.3333, 0.2389], ["H", 0.3333, 1.0, 0.261], ["H", 0.1667, 0.1667, 0.261], ["H", 0.3333, 0.5, 0.261], ["H", 0.5, 0.8333, 0.261], ["H", 0.6667, 0.6667, 0.261], ["H", 0.6667, 0.1667, 0.261], ["H", 0.8333, 0.5, 0.261], ["H", 0.0, 0.8333, 0.261], ["H", 1.0, 0.3333, 0.261], ["O", 0.3686, 0.6819, 0.7556], ["O", 0.6763, 0.3197, 0.9573], ["Hf", 0.288, 0.4775, 0.6642], ["O", 0.1336, 0.4827, 0.8661], ["Sn", 0.0126, 0.8299, 0.9425], ["O", 0.6543, 0.858, 0.6502], ["O", 0.2572, 0.6814, 0.9147], ["Hf", 0.1848, 0.1625, 0.7145], ["O", 0.1673, 0.4773, 0.6961], ["O", 0.2873, 0.839, 0.8031], ["Sn", 0.3683, 0.3429, 0.9384], ["O", 0.7797, 0.6303, 0.7442], ["O", 0.9052, 0.1213, 0.8959], ["O", 0.1512, 0.32, 0.6435], ["Sn", 0.8389, 0.913, 0.8227], ["O", 0.7705, 0.3845, 0.7852], ["O", 0.8981, 0.799, 0.7979], ["O", 0.8122, 0.8268, 0.6939], ["O", 0.8515, 0.1533, 0.9576], ["Hf", 0.9883, 0.328, 0.7222], ["Hf", 0.9733, 0.8401, 0.669], ["O", 0.8848, 0.5442, 0.8919], ["O", 0.2477, 0.3846, 0.911], ["O", 0.6988, 0.2266, 0.9069], ["Sn", 0.6811, 0.0017, 0.7469], ["O", 0.4531, 0.5375, 0.8498], ["Hf", 0.5607, 0.7276, 0.8731], ["O", 0.6493, 0.8484, 0.9594], ["O", 0.5641, 0.299, 0.8318], ["Sn", 0.8235, 0.4659, 0.6703], ["O", 0.9994, 0.3887, 0.9131], ["O", 0.8672, 0.643, 0.9579], ["O", 0.3811, 0.1645, 0.7016], ["O", 0.7312, 0.9212, 0.8581], ["Hf", 0.7233, 0.098, 0.8773], ["O", 0.0922, 0.8254, 0.9024], ["Hf", 0.8454, 0.4166, 0.9283], ["O", 0.3545, 0.1719, 0.9598], ["O", 0.4914, 0.5332, 0.7445], ["Sn", 0.8237, 0.0192, 0.6746], ["O", 0.3333, 0.3659, 0.6956], ["O", 0.1938, 0.0439, 0.8112], ["O", 0.2669, 0.3684, 0.7961], ["Hf", 0.6137, 0.4903, 0.8386], ["O", 0.9455, 0.0915, 0.8021], ["Hf", 0.3029, 0.5138, 0.729], ["O", 0.1259, 0.9629, 0.696], ["Sn", 0.9033, 0.7375, 0.8805], ["O", 0.6316, 0.829, 0.8079], ["Sn", 0.4751, 0.879, 0.8176], ["O", 0.4616, 0.9709, 0.6488], ["Hf", 0.1918, 0.6352, 0.7813], ["O", 0.7008, 0.6521, 0.869], ["O", 0.3558, 0.1613, 0.6467], ["O", 0.1664, 0.3106, 0.7391], ["Sn", 0.4834, 0.8253, 0.6753], ["O", 0.6483, 0.3376, 0.6482], ["O", 0.5917, 0.0601, 0.8403], ["Hf", 0.0833, 0.2962, 0.8853], ["O", 0.5081, 0.5004, 0.9603], ["O", 0.2031, 0.356, 0.9624], ["Hf", 0.3121, 0.9879, 0.676], ["O", 0.4122, 0.9597, 0.9072], ["O", 0.3511, 0.8591, 0.6982], ["O", 0.6556, 0.9764, 0.7026], ["O", 0.369, 0.6514, 0.8074], ["O", 0.1565, 0.2692, 0.8492], ["Hf", 0.6594, 0.6521, 0.7161], ["Hf", 0.177, 0.5021, 0.9389], ["O", 0.869, 0.8411, 0.9142], ["O", 0.347, 0.6682, 0.6461], ["O", 0.1638, 0.0853, 0.7529], ["O", 0.1806, 0.8552, 0.9615], ["O", 0.6585, 0.8121, 0.7502], ["O", 0.3358, 0.6638, 0.9634], ["O", 0.4149, 0.7918, 0.8593], ["Hf", 0.4798, 0.3311, 0.6735], ["O", 0.4922, 0.6777, 0.9111], ["Hf", 0.8226, 0.5895, 0.7824], ["O", 0.1107, 0.7302, 0.8517], ["Hf", 0.0959, 0.8459, 0.8152], ["O", 0.8503, 0.651, 0.6494], ["O", 0.5036, 0.0023, 0.9592], ["Hf", 0.9692, 0.4969, 0.8482], ["O", 0.4591, 0.4651, 0.646], ["O", 0.6472, 0.9464, 0.9085], ["O", 0.4632, 0.282, 0.9097], ["O", 0.8196, 0.1587, 0.6491], ["Hf", 0.5239, 0.6613, 0.7787], ["Hf", 0.2532, 0.4616, 0.832], ["O", 0.6271, 0.5669, 0.7993], ["O", 0.8637, 0.386, 0.7039], ["Sn", 0.1437, 0.1663, 0.789], ["Sn", 0.5081, 0.153, 0.932], ["O", 0.9916, 0.1485, 0.6999], ["O", 0.8332, 0.2857, 0.8479], ["O", 0.6594, 0.4946, 0.6923], ["O", 0.9854, 0.4941, 0.6474], ["O", 0.9753, 0.8808, 0.849], ["O", 0.9567, 0.9782, 0.646], ["O", 0.8472, 0.1802, 0.7479], ["O", 0.8307, 0.5571, 0.8329], ["O", 0.0907, 0.4997, 0.814], ["Sn", 0.2546, 0.8039, 0.8844], ["Sn", 0.821, 0.9866, 0.9347], ["O", 0.1498, 0.8566, 0.6477], ["O", 0.038, 0.6871, 0.7835], ["O", 0.4662, 0.6508, 0.6967], ["O", 0.1066, 0.4977, 0.7492], ["Sn", 0.6771, 0.2274, 0.8123], ["Hf", 0.4666, 0.82, 0.9346], ["O", 0.5939, 0.04, 0.7837], ["O", 0.9797, 0.9801, 0.9604], ["O", 0.0083, 0.4907, 0.9604]]}, "structure_after_r2scan": {"lattice_angstrom": [[9.567, 5.524, 0.0], [-9.567, 5.524, 0.0], [0.0, 0.0, 46.157]], "sites_fractional": [["Ga", 0.9965, 0.498, 0.6083], ["Ga", 0.1638, 0.8348, 0.6081], ["Ga", 0.9943, 0.0009, 0.6058], ["Ga", 0.1594, 0.3295, 0.6051], ["Ga", 0.3328, 0.6711, 0.6062], ["Ga", 0.3325, 0.1658, 0.6074], ["Ga", 0.4944, 0.498, 0.6068], ["Ga", 0.6636, 0.8383, 0.6097], ["Ga", 0.4959, 0.9998, 0.6092], ["Ga", 0.661, 0.331, 0.6076], ["Ga", 0.8311, 0.6623, 0.6084], ["Ga", 0.8311, 0.1684, 0.6099], ["N", 0.1634, 0.6681, 0.5945], ["N", 0.3305, 0.9986, 0.5937], ["N", 0.1648, 0.1633, 0.5935], ["N", 0.3298, 0.5014, 0.5931], ["N", 0.5, 0.8366, 0.5938], ["N", 0.4973, 0.3334, 0.5932], ["N", 0.6652, 0.6691, 0.5963], ["N", 0.8283, 0.001, 0.5939], ["N", 0.6625, 0.1656, 0.595], ["N", 0.8283, 0.4976, 0.5939], ["N", 0.9948, 0.8316, 0.5943], ["N", 0.9937, 0.332, 0.5931], ["Ga", 0.1659, 0.6668, 0.5519], ["Ga", 0.3334, 0.9997, 0.5518], ["Ga", 0.167, 0.1661, 0.5513], ["Ga", 0.333, 0.5004, 0.5512], ["Ga", 0.5007, 0.8345, 0.5518], ["Ga", 0.5, 0.3332, 0.5514], ["Ga", 0.667, 0.6678, 0.5525], ["Ga", 0.832, 0.0005, 0.5518], ["Ga", 0.6662, 0.1662, 0.5524], ["Ga", 0.8327, 0.4995, 0.5518], ["Ga", 0.9995, 0.8328, 0.5518], ["Ga", 0.9982, 0.3329, 0.5515], ["N", 0.0, 0.5, 0.5377], ["N", 0.1667, 0.8333, 0.5377], ["N", 0.0, 0.0, 0.5377], ["N", 0.1667, 0.3333, 0.5377], ["N", 0.3333, 0.6667, 0.5377], ["N", 0.3333, 0.1667, 0.5377], ["N", 0.5, 0.5, 0.5377], ["N", 0.6667, 0.8333, 0.5377], ["N", 0.5, 0.0, 0.5377], ["N", 0.6667, 0.3333, 0.5377], ["N", 0.8333, 0.6667, 0.5377], ["N", 0.8333, 0.1667, 0.5377], ["Ga", 0.0, 0.5, 0.4953], ["Ga", 0.1667, 0.8333, 0.4953], ["Ga", 0.0, 0.0, 0.4953], ["Ga", 0.1667, 0.3333, 0.4953], ["Ga", 0.3333, 0.6667, 0.4953], ["Ga", 0.3333, 0.1667, 0.4953], ["Ga", 0.5, 0.5, 0.4953], ["Ga", 0.6667, 0.8333, 0.4953], ["Ga", 0.5, 0.0, 0.4953], ["Ga", 0.6667, 0.3333, 0.4953], ["Ga", 0.8333, 0.6667, 0.4953], ["Ga", 0.8333, 0.1667, 0.4953], ["N", 0.1667, 0.6667, 0.4815], ["N", 0.3333, 1.0, 0.4815], ["N", 0.1667, 0.1667, 0.4815], ["N", 0.3333, 0.5, 0.4815], ["N", 0.5, 0.8333, 0.4815], ["N", 0.5, 0.3333, 0.4815], ["N", 0.6667, 0.6667, 0.4815], ["N", 0.8333, 1.0, 0.4815], ["N", 0.6667, 0.1667, 0.4815], ["N", 0.8333, 0.5, 0.4815], ["N", 0.0, 0.8333, 0.4815], ["N", 1.0, 0.3333, 0.4815], ["Ga", 0.1667, 0.6667, 0.4391], ["Ga", 0.3333, 1.0, 0.4391], ["Ga", 0.1667, 0.1667, 0.4391], ["Ga", 0.3333, 0.5, 0.4391], ["Ga", 0.5, 0.8333, 0.4391], ["Ga", 0.5, 0.3333, 0.4391], ["Ga", 0.6667, 0.6667, 0.4391], ["Ga", 0.8333, 1.0, 0.4391], ["Ga", 0.6667, 0.1667, 0.4391], ["Ga", 0.8333, 0.5, 0.4391], ["Ga", 0.0, 0.8333, 0.4391], ["Ga", 1.0, 0.3333, 0.4391], ["N", 0.0, 0.5, 0.4252], ["N", 0.1667, 0.8333, 0.4252], ["N", 0.0, 0.0, 0.4252], ["N", 0.1667, 0.3333, 0.4252], ["N", 0.3333, 0.6667, 0.4252], ["N", 0.3333, 0.1667, 0.4252], ["N", 0.5, 0.5, 0.4252], ["N", 0.6667, 0.8333, 0.4252], ["N", 0.5, 0.0, 0.4252], ["N", 0.6667, 0.3333, 0.4252], ["N", 0.8333, 0.6667, 0.4252], ["N", 0.8333, 0.1667, 0.4252], ["Ga", 0.0, 0.5, 0.3828], ["Ga", 0.1667, 0.8333, 0.3828], ["Ga", 0.0, 0.0, 0.3828], ["Ga", 0.1667, 0.3333, 0.3828], ["Ga", 0.3333, 0.6667, 0.3828], ["Ga", 0.3333, 0.1667, 0.3828], ["Ga", 0.5, 0.5, 0.3828], ["Ga", 0.6667, 0.8333, 0.3828], ["Ga", 0.5, 0.0, 0.3828], ["Ga", 0.6667, 0.3333, 0.3828], ["Ga", 0.8333, 0.6667, 0.3828], ["Ga", 0.8333, 0.1667, 0.3828], ["N", 0.1667, 0.6667, 0.3689], ["N", 0.3333, 1.0, 0.3689], ["N", 0.1667, 0.1667, 0.3689], ["N", 0.3333, 0.5, 0.3689], ["N", 0.5, 0.8333, 0.3689], ["N", 0.5, 0.3333, 0.3689], ["N", 0.6667, 0.6667, 0.3689], ["N", 0.8333, 1.0, 0.3689], ["N", 0.6667, 0.1667, 0.3689], ["N", 0.8333, 0.5, 0.3689], ["N", 0.0, 0.8333, 0.3689], ["N", 1.0, 0.3333, 0.3689], ["H", 0.3333, 1.0, 0.3468], ["H", 0.1667, 0.1667, 0.3468], ["H", 0.3333, 0.5, 0.3468], ["H", 0.5, 0.8333, 0.3468], ["H", 0.6667, 0.6667, 0.3468], ["H", 0.6667, 0.1667, 0.3468], ["H", 0.8333, 0.5, 0.3468], ["H", 0.0, 0.8333, 0.3468], ["H", 1.0, 0.3333, 0.3468], ["Ga", 0.0027, 0.5006, 0.0014], ["Ga", 0.1721, 0.8357, 0.0008], ["Ga", 0.0003, 0.0002, 0.0014], ["Ga", 0.1725, 0.3354, 0.0018], ["Ga", 0.3379, 0.6674, 0.0034], ["Ga", 0.3376, 0.1655, 0.0003], ["Ga", 0.5038, 0.5016, 0.9996], ["Ga", 0.6677, 0.8343, 0.9993], ["Ga", 0.5049, 0.0035, 0.0], ["Ga", 0.6691, 0.3326, 0.9986], ["Ga", 0.8365, 0.6614, 0.9975], ["Ga", 0.8379, 0.1653, 0.9975], ["N", 0.1688, 0.6673, 0.0146], ["N", 0.3389, 0.0018, 0.0145], ["N", 0.1699, 0.1658, 0.0137], ["N", 0.3392, 0.5015, 0.0156], ["N", 0.504, 0.837, 0.0144], ["N", 0.5044, 0.3338, 0.0137], ["N", 0.6731, 0.6689, 0.0123], ["N", 0.8341, 0.9996, 0.014], ["N", 0.6729, 0.1686, 0.013], ["N", 0.8342, 0.4977, 0.0135], ["N", 0.0001, 0.8313, 0.0134], ["N", 0.0026, 0.3324, 0.0136], ["Ga", 0.1666, 0.6669, 0.0567], ["Ga", 0.3344, 0.0005, 0.0564], ["Ga", 0.1674, 0.1664, 0.0563], ["Ga", 0.3346, 0.5, 0.057], ["Ga", 0.5013, 0.8348, 0.0565], ["Ga", 0.5011, 0.3337, 0.0558], ["Ga", 0.668, 0.6673, 0.0553], ["Ga", 0.8329, 0.0003, 0.056], ["Ga", 0.668, 0.1674, 0.0555], ["Ga", 0.8327, 0.4997, 0.0559], ["Ga", 0.9992, 0.8324, 0.0558], ["Ga", 0.9996, 0.3324, 0.056], ["N", 0.0, 0.5, 0.0701], ["N", 0.1667, 0.8333, 0.0701], ["N", 0.0, 0.0, 0.0701], ["N", 0.1667, 0.3333, 0.0701], ["N", 0.3333, 0.6667, 0.0701], ["N", 0.3333, 0.1667, 0.0701], ["N", 0.5, 0.5, 0.0701], ["N", 0.6667, 0.8333, 0.0701], ["N", 0.5, 0.0, 0.0701], ["N", 0.6667, 0.3333, 0.0701], ["N", 0.8333, 0.6667, 0.0701], ["N", 0.8333, 0.1667, 0.0701], ["Ga", 0.0, 0.5, 0.1125], ["Ga", 0.1667, 0.8333, 0.1125], ["Ga", 0.0, 0.0, 0.1125], ["Ga", 0.1667, 0.3333, 0.1125], ["Ga", 0.3333, 0.6667, 0.1125], ["Ga", 0.3333, 0.1667, 0.1125], ["Ga", 0.5, 0.5, 0.1125], ["Ga", 0.6667, 0.8333, 0.1125], ["Ga", 0.5, 0.0, 0.1125], ["Ga", 0.6667, 0.3333, 0.1125], ["Ga", 0.8333, 0.6667, 0.1125], ["Ga", 0.8333, 0.1667, 0.1125], ["N", 0.1667, 0.6667, 0.1264], ["N", 0.3333, 1.0, 0.1264], ["N", 0.1667, 0.1667, 0.1264], ["N", 0.3333, 0.5, 0.1264], ["N", 0.5, 0.8333, 0.1264], ["N", 0.5, 0.3333, 0.1264], ["N", 0.6667, 0.6667, 0.1264], ["N", 0.8333, 1.0, 0.1264], ["N", 0.6667, 0.1667, 0.1264], ["N", 0.8333, 0.5, 0.1264], ["N", 0.0, 0.8333, 0.1264], ["N", 1.0, 0.3333, 0.1264], ["Ga", 0.1667, 0.6667, 0.1688], ["Ga", 0.3333, 1.0, 0.1688], ["Ga", 0.1667, 0.1667, 0.1688], ["Ga", 0.3333, 0.5, 0.1688], ["Ga", 0.5, 0.8333, 0.1688], ["Ga", 0.5, 0.3333, 0.1688], ["Ga", 0.6667, 0.6667, 0.1688], ["Ga", 0.8333, 1.0, 0.1688], ["Ga", 0.6667, 0.1667, 0.1688], ["Ga", 0.8333, 0.5, 0.1688], ["Ga", 0.0, 0.8333, 0.1688], ["Ga", 1.0, 0.3333, 0.1688], ["N", 0.0, 0.5, 0.1827], ["N", 0.1667, 0.8333, 0.1827], ["N", 0.0, 0.0, 0.1827], ["N", 0.1667, 0.3333, 0.1827], ["N", 0.3333, 0.6667, 0.1827], ["N", 0.3333, 0.1667, 0.1827], ["N", 0.5, 0.5, 0.1827], ["N", 0.6667, 0.8333, 0.1827], ["N", 0.5, 0.0, 0.1827], ["N", 0.6667, 0.3333, 0.1827], ["N", 0.8333, 0.6667, 0.1827], ["N", 0.8333, 0.1667, 0.1827], ["Ga", 0.0, 0.5, 0.2251], ["Ga", 0.1667, 0.8333, 0.2251], ["Ga", 0.0, 0.0, 0.2251], ["Ga", 0.1667, 0.3333, 0.2251], ["Ga", 0.3333, 0.6667, 0.2251], ["Ga", 0.3333, 0.1667, 0.2251], ["Ga", 0.5, 0.5, 0.2251], ["Ga", 0.6667, 0.8333, 0.2251], ["Ga", 0.5, 0.0, 0.2251], ["Ga", 0.6667, 0.3333, 0.2251], ["Ga", 0.8333, 0.6667, 0.2251], ["Ga", 0.8333, 0.1667, 0.2251], ["N", 0.1667, 0.6667, 0.2389], ["N", 0.3333, 1.0, 0.2389], ["N", 0.1667, 0.1667, 0.2389], ["N", 0.3333, 0.5, 0.2389], ["N", 0.5, 0.8333, 0.2389], ["N", 0.5, 0.3333, 0.2389], ["N", 0.6667, 0.6667, 0.2389], ["N", 0.8333, 1.0, 0.2389], ["N", 0.6667, 0.1667, 0.2389], ["N", 0.8333, 0.5, 0.2389], ["N", 0.0, 0.8333, 0.2389], ["N", 1.0, 0.3333, 0.2389], ["H", 0.3333, 1.0, 0.261], ["H", 0.1667, 0.1667, 0.261], ["H", 0.3333, 0.5, 0.261], ["H", 0.5, 0.8333, 0.261], ["H", 0.6667, 0.6667, 0.261], ["H", 0.6667, 0.1667, 0.261], ["H", 0.8333, 0.5, 0.261], ["H", 0.0, 0.8333, 0.261], ["H", 1.0, 0.3333, 0.261], ["O", 0.3754, 0.6921, 0.756], ["O", 0.6801, 0.3267, 0.9577], ["Hf", 0.292, 0.483, 0.6644], ["O", 0.1405, 0.4944, 0.8663], ["Sn", 0.0151, 0.8351, 0.9427], ["O", 0.6583, 0.8653, 0.6503], ["O", 0.262, 0.6918, 0.9148], ["Hf", 0.189, 0.1695, 0.7144], ["O", 0.1729, 0.4846, 0.6966], ["O", 0.2946, 0.8524, 0.8036], ["Sn", 0.3699, 0.3481, 0.9387], ["O", 0.7867, 0.6406, 0.7444], ["O", 0.9102, 0.1323, 0.8963], ["O", 0.1552, 0.3253, 0.6439], ["Sn", 0.8456, 0.9243, 0.8233], ["O", 0.7791, 0.3959, 0.7861], ["O", 0.9039, 0.81, 0.7984], ["O", 0.8158, 0.8329, 0.694], ["O", 0.8546, 0.1589, 0.9581], ["Hf", 0.995, 0.3384, 0.7224], ["Hf", 0.9774, 0.8461, 0.6693], ["O", 0.8908, 0.5571, 0.8924], ["O", 0.2527, 0.394, 0.911], ["O", 0.7034, 0.2382, 0.9073], ["Sn", 0.6865, 0.0101, 0.747], ["O", 0.46, 0.5482, 0.8494], ["Hf", 0.5673, 0.738, 0.8726], ["O", 0.6536, 0.8541, 0.9595], ["O", 0.5721, 0.3092, 0.832], ["Sn", 0.8277, 0.4708, 0.67], ["O", 0.0039, 0.4014, 0.9129], ["O", 0.8702, 0.6458, 0.9575], ["O", 0.386, 0.1712, 0.7018], ["O", 0.7392, 0.933, 0.8587], ["Hf", 0.7279, 0.1084, 0.8783], ["O", 0.0999, 0.8392, 0.9027], ["Hf", 0.8511, 0.4304, 0.9291], ["O", 0.356, 0.177, 0.96], ["O", 0.4973, 0.5424, 0.7451], ["Sn", 0.8285, 0.0263, 0.6744], ["O", 0.3378, 0.373, 0.6959], ["O", 0.197, 0.0563, 0.8113], ["O", 0.2701, 0.3797, 0.796], ["Hf", 0.6199, 0.5006, 0.8387], ["O", 0.951, 0.103, 0.8027], ["Hf", 0.3093, 0.5229, 0.7296], ["O", 0.1299, 0.9712, 0.6961], ["Sn", 0.91, 0.7481, 0.8806], ["O", 0.6375, 0.837, 0.8089], ["Sn", 0.4818, 0.8898, 0.8178], ["O", 0.4649, 0.9765, 0.6489], ["Hf", 0.198, 0.6473, 0.7814], ["O", 0.7079, 0.6632, 0.8689], ["O", 0.3605, 0.1673, 0.6469], ["O", 0.1709, 0.3181, 0.7395], ["Sn", 0.488, 0.8325, 0.6752], ["O", 0.6516, 0.3424, 0.6484], ["O", 0.5996, 0.0708, 0.8404], ["Hf", 0.0885, 0.3075, 0.8856], ["O", 0.5119, 0.504, 0.9604], ["O", 0.2053, 0.3622, 0.9624], ["Hf", 0.3157, 0.995, 0.6761], ["O", 0.421, 0.9721, 0.9068], ["O", 0.357, 0.8676, 0.6983], ["O", 0.6612, 0.9841, 0.7028], ["O", 0.3752, 0.6635, 0.8076], ["O", 0.1648, 0.282, 0.8498], ["Hf", 0.6641, 0.6586, 0.7161], ["Hf", 0.1812, 0.5112, 0.9393], ["O", 0.8732, 0.8486, 0.9144], ["O", 0.3515, 0.6733, 0.6463], ["O", 0.1643, 0.0908, 0.7529], ["O", 0.1812, 0.858, 0.9618], ["O", 0.6659, 0.8217, 0.751], ["O", 0.3414, 0.6703, 0.9635], ["O", 0.422, 0.804, 0.8595], ["Hf", 0.484, 0.3374, 0.6737], ["O", 0.4969, 0.6872, 0.9103], ["Hf", 0.8293, 0.601, 0.7827], ["O", 0.1182, 0.7417, 0.8522], ["Hf", 0.1033, 0.8585, 0.8155], ["O", 0.8562, 0.6563, 0.6498], ["O", 0.5066, 0.0089, 0.9593], ["Hf", 0.9774, 0.5095, 0.8483], ["O", 0.4628, 0.4707, 0.6462], ["O", 0.6538, 0.9569, 0.9092], ["O", 0.4631, 0.2861, 0.9099], ["O", 0.8235, 0.1653, 0.6492], ["Hf", 0.5308, 0.6719, 0.7792], ["Hf", 0.2587, 0.4726, 0.8322], ["O", 0.6345, 0.576, 0.7994], ["O", 0.8702, 0.3978, 0.7043], ["Sn", 0.1475, 0.1777, 0.7886], ["Sn", 0.5137, 0.1622, 0.9324], ["O", 0.9969, 0.1569, 0.6998], ["O", 0.8415, 0.2974, 0.8484], ["O", 0.6627, 0.5008, 0.6927], ["O", 0.9876, 0.4958, 0.6473], ["O", 0.9812, 0.8899, 0.8493], ["O", 0.9598, 0.9828, 0.6462], ["O", 0.8524, 0.1885, 0.7478], ["O", 0.8378, 0.5686, 0.8333], ["O", 0.0975, 0.512, 0.8141], ["Sn", 0.2613, 0.8165, 0.8849], ["Sn", 0.8256, 0.994, 0.9351], ["O", 0.1526, 0.8632, 0.6478], ["O", 0.0447, 0.6991, 0.7839], ["O", 0.4726, 0.6595, 0.6971], ["O", 0.1131, 0.5067, 0.7498], ["Sn", 0.6859, 0.2385, 0.813], ["Hf", 0.4723, 0.8276, 0.9347], ["O", 0.5994, 0.0471, 0.7837], ["O", 0.9831, 0.9856, 0.9606], ["O", 0.0127, 0.4974, 0.9609]]}, "definitions": "The barrier for holes is the channel's valence edge less the insulator's, and that for electrons is the insulator's conduction edge less the channel's. By our own rule, the glass's valence edge passes over one filled level for every 20 anions, which in oxides usually puts it 0.2 to 0.7 eV under the highest, and with nitrogen can put it further. Its conduction edge passes over up to as many empty levels that are spread over fewer than ten atoms.", "run_times": ["r²SCAN and HSE06 on the channel's crystal (4 atoms): 11 s on 16 vCPUs (Intel Xeon).", "melt, quench and vibrations of the glass with PET-MAD, 6 runs (105 atoms): 2,348 to 2,529 s each on 4 vCPUs (AMD EPYC).", "r²SCAN relaxation of the glass in the DFT code, 6 runs (105 atoms): 312 to 804 s each on 16 vCPUs (AMD EPYC, Intel Xeon).", "levels of the glass in the DFT code, once with HSE06 and twice with dielectric-dependent PBE0, 6 runs (105 atoms): 402 to 939 s each on 16 vCPUs (AMD EPYC, Intel Xeon).", "melt and quench of the insulator on the channel with PET-MAD, 10 runs (282 atoms): 832 to 1,632 s each on 16 vCPUs (AMD EPYC, Intel Xeon).", "r²SCAN relaxation of the stack in the DFT code, 10 runs (372 atoms): 363 to 1,098 s each on 16 vCPUs (AMD EPYC, Intel Xeon)."]}